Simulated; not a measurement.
{"step": "Al(CH3)2F* → Al(CH3)2* + F*", "face": "Ru(0001)", "about": "Part of a network of reactions for the thermal atomic layer deposition of Ru on itself. The slab was cut from the crystal at rev-vdW-DF2's lattice (a = 2.711, c = 4.276 Å), and is 6.4 Å thick, with its lowest 50% of atoms held. In rev-vdW-DF2's tests of this slab with Cl, CO and an adatom, a finer k-mesh than the energies' moved an energy of adsorption by up to 0.01 eV (0.5%), a wider cell (where the site was the same) by 0.01 eV (0.6%), and more held layers by 0.07 eV (3.3%), where the percentages are of those energies' mean size.", "method": "Plane-wave PAW DFT in our DFT code. rev-vdW-DF2 made the structures and vibrations, from starts that learned potentials proposed, and r²SCAN+rVV10, optB88-vdW and RPBE are single points on those structures. optB88-vdW is close kin to rev-vdW-DF2, so their agreement shows little, and RPBE has no dispersion, so it binds large fragments too weakly. A star marks what is adsorbed. Each fragment is alone in its cell on a clean face, where a film that grows is crowded and rough. Energies are electronic, with no zero-point energy unless they say so. The slab is Ru64, with its lowest 32 atoms held, in a cell of 1.02 nm² by 25 Å, with a dipole correction. Its k-mesh is 2×2 shifted for structures and 3×3 shifted for energies, which are extrapolated from a Gaussian smearing of 0.2 eV. Each energy had a search for lower electronic states. rev-vdW-DF2's also tested for a magnet, and the other methods have spin only where it found one. Wavenumbers are with the slab held still, so by the reduced mass the stretch of a bond to one of its atoms is too low, by up to about half where that atom is much the lighter. Reactants and products are each at their lowest found, and apart, from runs that aren't among those timed here. Free molecules and solids were relaxed in rev-vdW-DF2 too, in cells and meshes of their own, and each method has one cutoff for them and the slab. Atoms count as bonded within 1.22 times the sum of their covalent radii plus 0.1 Å, and hollows of different stacking aren't told apart.", "search": "The learned potential PET-MAD began 18 scans and 40 guesses with the bonds half made, and refined the lowest, which it also tried at 24 other places. Another learned potential climbed from 32 copies of the lowest tops. DFT tried 4 of the lowest paths, and a lower one may exist. Moves between sites and conformers are taken to be faster than the step. One calculator jumped between all these structures, which is the likely cause of any warning on its trajectory's energy.", "known_errors": ["Against 15 barriers of small molecules on Ru, Rh, Ir and NiAl, derived from measurements (three are those of functionals that match molecular beams, one of them RPBE), the mean absolute error was 0.41 eV (46% of the mean size) in rev-vdW-DF2, 0.50 (55%) in r²SCAN+rVV10, 0.35 (39%) in optB88-vdW and 0.16 (18%) in RPBE. On average rev-vdW-DF2 put the 7 from the gas 0.56 eV (77%) too low, the 5 splittings on the surface 0.29 eV (31%) too low and the 3 recombinations 0.28 eV (22%) too high. In rev-vdW-DF2, 29 differences between them of over 0.2 eV (0.87 on average) were 58% off, and 86% had the right sign. So rev-vdW-DF2 missed our pass mark (0.2 eV and 25%, with differences under 50% off and 85% right in sign). RPBE met it. Trends between faces are barely tested. No measured case had a halogen, a precursor or a large ligand, or was on Mo or a silicide.", "In all 26 whole reactions that were checked against tabulated enthalpies (of metal halides, carbonyls and RuO₄), all four methods put the way from the gaseous precursor to the film too far uphill, by a mean 1.6 to 1.9 eV a molecule (47% to 57% of the mean size). Their spread doesn't show this error, and how it's shared among the steps is unknown.", "A random 162 steps were searched again on PET-MAD alone, about three times as hard and from another seed. In rev-vdW-DF2 its top was over 0.1 eV lower (about 14% of a typical barrier) in 24, and that much higher in 11. Only 10 of the lower ones were converged saddles that lead to the products, and those were at most 0.5 eV lower.", "As a test of the program alone, VASP made r²SCAN+rVV10 single points on the same structures for 1099 steps of smaller fragments without spin. Its barriers differed from our DFT code's by a mean 0.004 eV (0.6% of their mean size), and by at most 0.03."], "outcome": "On the lowest proposed path DFT couldn't converge this step's saddle, so the barrier is only an estimate, which may be too high or too low. The top is no stationary point: DFT relaxed it with its reacting coordinates held where PET-MAD's path was highest, and with springs on any other bond within the adsorbate that was about to part. ", "in_rev-vdW-DF2": {"apart": {"Al(CH3)2*": "Al to 3 Ru; C to 1 Ru", "F*": "F to 3 Ru"}, "at_the_top": {"bonds_to_the_slab_Å": {"Al1–Ru(s)": [2.51, 2.57, 2.66], "C2–Ru(s)": [2.29], "F10–Ru(s)": [2.13, 2.27]}, "own_bonds_Å": {"Al1–C2": 2.2, "Al1–C6": 1.96}, "bader_charge_e": 0.16, "bader_charges_e": {"Al1": 1.97, "C2": -0.55, "C6": -0.71, "F10": -0.66}, "work_function_eV": {"clean": 5.3, "with_it": 4.92}, "d_band_centre_of_the_bonded_atoms_when_clean_eV": -1.46, "largest_move_of_a_slab_atom_Å": 0.1, "structure_Å": "Al1 0.00 0.00 2.03; C2 0.36 2.15 2.32; H3 1.28 1.88 2.88; H4 -0.51 2.09 3.01; H5 0.45 3.24 2.14; C6 0.09 -0.67 3.87; H7 1.04 -0.40 4.33; H8 0.01 -1.77 3.86; H9 -0.73 -0.27 4.49; F10 2.77 -0.80 1.79; Ru(s) -1.28 -0.75 0.01; Ru(s) 1.57 -0.74 0.03; Ru(s) 0.16 1.68 0.09; Ru(s) 4.19 -0.70 0.01"}}, "notes": ["Al(CH3)2F* has no energy, as it relaxed to AlF* + 2 CH3*.", "No barrier was sought between the gas and its adsorbed state."], "run_times": ["a search for a fragment's poses with the learned potential PET-MAD (74 atoms): 984 s on 16 vCPUs (Intel Xeon).", "a search for a step's saddles with the learned potential PET-MAD (74 atoms): 1,739 s on 16 vCPUs (Intel Xeon).", "rev-vdW-DF2 search for a saddle and its ends in our DFT code, with the learned potential PET-MAD choosing the steps (74 atoms): 2,001 s on 16 vCPUs (Intel Xeon).", "rev-vdW-DF2 relaxation of a slab in our DFT code (64 atoms): 29 s on 16 vCPUs (AMD EPYC).", "rev-vdW-DF2 single point on a slab in our DFT code, with a search for lower electronic states, 3 runs (64 to 74 atoms): 18 to 399 s each on 16 vCPUs (AMD EPYC).", "r²SCAN+rVV10 single point on a slab in our DFT code, with a search for lower electronic states, 2 runs (64 to 74 atoms): 115 to 174 s each on 16 vCPUs (AMD EPYC).", "optB88-vdW single point on a slab in our DFT code, with a search for lower electronic states, 2 runs (64 to 74 atoms): 35 to 68 s each on 16 vCPUs (AMD EPYC).", "RPBE single point on a slab in our DFT code, with a search for lower electronic states, 2 runs (64 to 74 atoms): 31 to 72 s each on 16 vCPUs (AMD EPYC).", "searches for saddles and their ends with a learned potential, and not DFT (74 atoms): 7 s on one shared H100.", "rev-vdW-DF2 force constants of an adsorbate by finite differences in our DFT code, 2 runs (74 atoms): 692 to 1,628 s each on 16 vCPUs (Intel Xeon)."]}